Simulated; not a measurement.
{"formula": "YNiGa4", "space_group": "Cmcm", "property": "vacancy", "of": {"defect": "Ni vacancy", "charge": 0}, "method": {"name": "r²SCAN supercell, relaxed in a fixed cell", "program": "dft", "known_error": "In 25 pure metals the vacancy's energy was 0.3 eV from the measured one on average and up to 1.1 eV off; no alloy or metallic compound was checked, and of magnetic compounds only two oxides, whose O vacancies were 0.3 and 0.9 eV too high."}, "notes": ["It is in a supercell of 48 atoms that repeats every 9.7 Å.", "In the compound the chemical potential of Ni is at most its element's, and wherever it is lower, the vacancy costs less by as much."], "values": {"formation_energy_with_its_atom_put_in_its_element_eV": 1.25, "the_same_with_no_atom_moved_eV": 1.58, "element_as": "ferromagnetic fcc Ni (space group Fm-3m)", "change_of_net_moment_muB": 0.0}, "structure": {"cell": {"a": 4.06, "b": 15.184, "c": 6.543}, "sites": [["Y", "4c", 0, 0.3815, 0.25], ["Ni", "4c", 0, 0.7242, 0.25], ["Ga", "4a", 0, 0, 0], ["Ga", "4c", 0, 0.5717, 0.25], ["Ga", "8f", 0, 0.1865, 0.0524]], "relaxed_in": "r²SCAN", "starting_structure": "a calculated one from the Materials Project"}, "ground_state": {"method": "r²SCAN", "program": "dft", "energy_above_hull_meV_per_atom": 8, "magnetic_order": "none"}, "notes_on_the_results": {"notes": ["Relaxing moves the nearest atoms: 7 Ga by 0.04 to 0.31 Å inwards.", "A learned potential (PET-OMat) gave DFT its first guess, and found no other low minimum by pushing the atoms around this vacancy. From the undistorted crystal, DFT reached the same energy."]}, "run_times": {"this_property": ["The learned potential PET-OMat, relaxations of a supercell with a vacancy (47 atoms, 1 defect position): 42 s on 16 vCPUs (AMD EPYC).", "r²SCAN relaxation in a fixed cell, 2 runs (24 k-points): 23 s (48 atoms, 4 steps) and 41 s (47 atoms, 5 steps) on 16 vCPUs.", "r²SCAN single point, 3 runs (47 atoms): from 56 s (24 k-points, spin-polarised) to 3.4 min (192 k-points) on 16 vCPUs (Intel Xeon), summing to 5.3 min.", "r²SCAN single point, 3 runs: from 23 s (12 atoms, 96 k-points) to 2.7 min (47 atoms, 24 k-points) on 4 vCPUs (Intel Xeon), summing to 3.9 min.", "r²SCAN single point, 2 runs (47 atoms, 24 k-points, spin-polarised): 43 s to 2.5 min each on 16 vCPUs (AMD EPYC).", "r²SCAN relaxation in a fixed cell (47 atoms, 24 k-points, 5 steps): 4.0 min on 4 vCPUs (Intel Xeon Platinum 8375C).", "Together these used 3.3 vCPU-hours.", "Its runs, timed or not, include those on the perfect crystal, but not any shared ones behind its element's energy."]}}